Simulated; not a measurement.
{"formula": "YPt3P", "space_group": "P4mm", "property": "surface energy and work function", "of": {"face": "(1 0 0)", "terminations": ["Pt2P, with YPt at 1.99 Å beneath it as cut", "YPt, with Pt2P at 1.99 Å beneath it as cut"]}, "method": {"name": "r²SCAN on a slab", "program": "our DFT code", "known_error": "In our r²SCAN tests, work functions were 0.2 eV too low on average and up to 0.7 (37 faces of 16 crystals), and five elements' mean surface energies within 21% of measurement; compounds' are untested."}, "notes": ["The surface stress is rough: in our test on one face of a metal, it went from 0.8 to 1.9 N/m with the mesh and the thickness.", "The cut breaks 18.3 Y–Pt (2.95 to 3.47 Å), 13.8 Pt–Pt (2.80 to 2.81 Å), 9.2 Y–P (3.12 Å) and 4.6 Pt–P (2.36 Å) bonds per nm², for the two new faces together.", "The slab's two sides differ, so its energy and stress are their means, and any pair of numbers is in the order of the terminations.", "The slab is bare and stoichiometric. A learned potential (PET-OMat) chose its cut and starting positions, from which r²SCAN relaxed it, with its middle held. A reconstruction may have been missed, and no other thickness was tried.", "The values leave out spin–orbit coupling."], "values": {"mean_surface_energy_J_per_m2": 1.66, "work_function_eV": [5.07, 3.75], "mean_tensile_surface_stress_averaged_over_directions_N_per_m": 2.3, "outer_atoms_move_out_from_slab_middle_A": [{"Pt": -0.09, "P": 0.19}, {"Y": -0.08, "Pt": 0.04}]}, "structure": {"cell": {"a": 3.977, "c": 5.485}, "sites": [["Y", "1a", 0, 0, 0], ["Pt", "1b", 0.5, 0.5, 0.1596], ["Pt", "2c", 0.5, 0, 0.5193], ["P", "1b", 0.5, 0.5, 0.7526]], "relaxed_in": "r²SCAN", "starting_structure": "a calculated one, made by putting other elements into a structure from the Materials Project or the Crystallography Open Database and relaxing it with the learned potential PET-OMat", "slab": {"atoms": 20, "thickness_A": 15.9, "surface_cell": {"a": 3.98, "b": 5.48, "gamma": 90.0}}}, "ground_state": {"method": "r²SCAN", "program": "our DFT code", "energy_above_hull_meV_per_atom": 0, "magnetic_order": "none"}, "notes_on_the_results": {"notes": ["Another cut of this face gives 1.72 J/m².", "The remaining notes are on the crystal's structure and ground state.", "An estimate puts this formula's other structure higher. It rests on a stored DFT result in VASP's r²SCAN, shifted by a fit to the scale of our DFT code's r²SCAN. Only the shift depends on a structure that a learned potential relaxed."]}, "run_times": {"this_property": ["The learned potential PET-OMat, first guess at the structure, which DFT may not use (5 atoms): 8 s on 4 vCPUs (AMD EPYC).", "The learned potential PET-OMat, screening and relaxations of candidate slabs, 3 runs (at most 112 atoms): from 30 s (1 face) to 2.4 min (12 faces) on 16 vCPUs (Intel Xeon), summing to 3.7 min.", "Our DFT code, r²SCAN relaxation in a fixed cell, 4 runs (cell with vacuum): from 16 s (15 atoms, 100 k-points, 4 steps) to 82 s (30 atoms, 49 k-points, 6 steps) on 16 vCPUs, summing to 3.5 min.", "Our DFT code, r²SCAN single point, 4 runs: from 15 s (10 atoms, 1,190 k-points) to 58 s (40 atoms, 70 k-points, cell with vacuum) on 16 vCPUs, summing to 2.5 min.", "Our DFT code, r²SCAN single point, 4 runs: from 23 s (5 atoms, 2,380 k-points) to 2.1 min (5 atoms, 2,600 k-points) on 4 vCPUs (AMD EPYC), summing to 3.5 min.", "Together these used 2.8 vCPU-hours.", "These runs were for 4 cuts of its faces together."]}}